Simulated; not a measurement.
{"formula": "Cr3PtN", "space_group": "P-4m2", "property": "electric field gradients and quadrupole couplings", "method": {"name": "r²SCAN", "program": "dft", "known_error": "In our tests on 74 crystals, none a known magnet or with a U, 83 quadrupole couplings lay typically 10% from the measured ones, but small ones can be far off, and in four salts with nearly degenerate d orbitals Fe's Mössbauer splittings were mostly 1.6 to 3 times too large."}, "notes": ["The gradients are for atoms at rest. Vzz is the tensor's principal value of largest size. A coupling is the size of eQVzz/h, for the isotope's tabulated quadrupole moment Q (Stone, IAEA, INDC(NDS)-0833, 2021). A site's number counts its element's sites in the structure's order.", "Spin–orbit coupling is left out, which can move the gradients at and beside Pt. In our tests it moved some heavy elements' by next to nothing, and Bi's in Bi₂Se₃ by over half.", "The gradients are those of the magnetic state, whose order, uneven filling of the orbitals or slight distortion can give a site a gradient or an asymmetry that the structure's symmetry forbids. Where it makes a site's atoms differ, the largest is given. An NQR line leaves out the hyperfine field of that order, which would split it.", "The remaining notes are on the crystal's structure and ground state.", "A non-collinear magnetic order, of which none was calculated, may be lower.", "r²SCAN can give a metal moments that are too large, or that the real one lacks, and can choose the wrong order.", "r²SCAN puts the magnetic metals Cr, Fe and Co too low in energy beside many of their compounds, so this crystal's energy above the hull may be too high."], "caution": "Some of these results are doubtful; see the notes after them.", "structure": {"cell": {"a": 3.926, "c": 4.015}, "sites": [["Cr", "1a", 0, 0, 0], ["Cr", "2g", 0, 0.5, 0.473], ["Pt", "1b", 0.5, 0.5, 0], ["N", "1d", 0, 0, 0.5]], "relaxed_in": "r²SCAN", "starting_structure": "a calculated one from the Materials Project"}, "values": {"sites": {"Cr1": {"Vzz_1e21_V_per_m2": -4.78, "asymmetry": 0.0, "isotope": "53Cr", "quadrupole_coupling_size_MHz": 17.4, "highest_NQR_line_MHz": 8.68}, "Cr2": {"Vzz_1e21_V_per_m2": -5.11, "asymmetry": 0.21, "isotope": "53Cr", "quadrupole_coupling_size_MHz": 18.5, "highest_NQR_line_MHz": 9.34}, "Pt": {"Vzz_1e21_V_per_m2": null}, "N": {"Vzz_1e21_V_per_m2": 1.46, "asymmetry": 0.0, "Vzz_axis": "along c (towards a neighbouring Cr)", "isotope": "14N", "quadrupole_coupling_size_MHz": 0.719, "highest_NQR_line_MHz": 0.539}}}, "ground_state": {"method": "r²SCAN", "program": "dft", "energy_above_hull_meV_per_atom": 18, "magnetic_order": "antiferromagnetic"}, "notes_on_the_results": {"notes": ["In 10²¹ V/m², Vzz comes out as −1.11 (asymmetry 0.00) at Pt. That isn't given as a value, since it's what is left of large parts that cancel, on which our codes have disagreed.", "By Löwdin's projections, N's p orbital along the axis of Vzz holds 1.42 electrons, and the two across it 1.46 each on average. These counts move charge from anions to cations, so they compare only between sites with like neighbours, and to about 0.03 electron. In our tests an imbalance of under 0.2 electron followed the gradient poorly.", "At Cr1 and Cr2, a coarser mesh of k-points may change the gradient by up to a quarter, or by 0.04 × 10²¹ V/m² where it is small.", "The remaining notes are on the crystal's structure and ground state.", "The crystal's relaxation began in space group Pm-3m with 5 atoms in the primitive cell, and didn't keep that symmetry."]}, "run_times": {"this_property": ["r²SCAN single point with electric field gradients, 2 runs (10 atoms, spin-polarised): 28 s (1,536 k-points) and 43 s (3,150 k-points) on 16 vCPUs (AMD EPYC).", "r²SCAN single point (10 atoms, 726 k-points, spin-polarised): 57 s on 4 vCPUs (AMD EPYC).", "Together these used 23 vCPU-minutes."]}}